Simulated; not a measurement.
{"formula": "Si2(CN2)N2", "space_group": "Aea2", "property": "large polarons", "method": {"name": "r²SCAN, by Fröhlich's model and Feynman's solution of it, from the band masses, the Born charges and the vibrations at Γ", "program": "dft", "known_error": "In our tests on six simple semiconductors and halides, the electrons' coupling lay within 20% of the value that follows from measurements in five (listed by Devreese, arXiv:cond-mat/0004497) and was half of it in CuCl (whose measured phonon we took from memory), and holes, edges of d or f bands and compounds of Pb, Bi or Po weren't tested."}, "notes": ["Masses are in electron masses, at the polar phonons' energy from each band edge, and α is the Fröhlich coupling. The model leaves out short-range forces, which can trap a carrier whatever its α.", "Here k is in the reciprocal vectors of the cell that is given.", "The remaining notes are on the crystal's structure and ground state.", "The gap in r²SCAN is typically 20 to 30% too narrow, by our tests."], "caution": "Some of these results are doubtful; see the notes after them.", "values": {"electron_frohlich_coupling": 1.97, "electron_polaron_binding_meV": 211, "electron_polaron_mass_m_e": 1.8, "hole_frohlich_coupling": null, "hole_polaron_binding_meV": null, "hole_polaron_mass_m_e": null, "mean_longitudinal_polar_phonon_meV": 106}, "structure": {"cell": {"a": 5.469, "b": 13.925, "c": 4.85}, "sites": [["Si", "8b", 0.0971, 0.2023, 0], ["C", "4a", 0, 0, 0.0488], ["N", "8b", 0.0289, 0.0856, 0.0552], ["N", "8b", 0.1257, 0.2281, 0.6544]], "relaxed_in": "r²SCAN", "starting_structure": "a calculated one from the Materials Project"}, "ground_state": {"method": "r²SCAN", "program": "dft", "energy_above_hull_meV_per_atom": 85, "magnetic_order": "none"}, "notes_on_the_results": {"notes": ["ε∞ is 3.34 and ε₀ is 6.30, and 1/ε∞ − 1/ε₀, as a mean over directions, is 0.141. The longitudinal polar modes that screen most lie between 42 and 283 meV. One mean stands for them only roughly.", "Electrons, at a point near k = (0.13, 0, 0): the conductivity mass is 1.1, and α uses ⟨√m⟩² = 1.3. Summed over the polar modes, α is 1.97, and with a mean phonon of 104 meV the length √(ħ/2mω) is 5.3 Å. That is only a few atomic spacings, so the model's values are rough. The polaron is bound by 211 meV, and its mass is 1.8. With the band's anisotropy, the coupling is taken to add to the polaron's mass as α = 2.36 would in a round band. By direction and band, the masses run from about 0.69 to 4.3 or more, so one mass stands for them only roughly.", "Holes, at a point near k = (0.3, 1, 0): the conductivity mass is 2.5, and α uses ⟨√m⟩² = 3.3. Summed over the polar modes, α is 3.11, and with a mean phonon of 104 meV the length √(ħ/2mω) is 3.3 Å. The polaron is bound by 338 meV, and its mass is 5.4. With the band's anisotropy, the coupling is taken to add to the polaron's mass as α = 3.55 would in a round band. By direction and band, the masses run from about 1.3 to 6.5 or more, so one mass stands for them only roughly. So heavy a carrier, with so short a length, may really be a small polaron, which this model doesn't describe. None of these numbers for the holes counts as a value, since in r²SCAN another valley, or a flat stretch of the band, lies within 0.05 eV of their edge, and the model leaves that out.", "In this method a strain lowers the structure's energy, so it is mechanically unstable, and these values are for it undistorted."]}, "run_times": {"this_property": ["r²SCAN DFPT Γ-point phonons, permittivity and Born charges with their ground state (14 atoms, 75 k-points, 144-point k-mesh for the field's response in a reduced basis): 91 s on 16 vCPUs (AMD EPYC).", "r²SCAN single point with band energies, 2 runs (14 atoms, 75 k-points): 9 s (bands at 99 k-points) and 9 s (bands at 98 k-points) on 16 vCPUs (Intel Xeon).", "r²SCAN single point with band energies, 3 runs (14 atoms, 75 k-points): from 10 s to 11 s (both of those: bands at 4 k-points) on 4 vCPUs (AMD EPYC), summing to 32 s.", "Together these used 31 vCPU-minutes."]}}